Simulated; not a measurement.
{"formula": "V6Si5", "space_group": "Ibam", "property": "shifts of the vibrations at Γ with pressure", "method": {"name": "harmonic modes at Γ, from force constants by displacements in r²SCAN, in cells with 2% less and more volume, with the shape and atoms relaxed, in the same magnetic order", "program": "The DFT code, with our own scripts for the modes and their slopes", "known_error": "In our only test on a metal, Sb, the slope was nearly twice the measured one, while in 14 insulators without moments, half of 62 measured slopes, all under 10 cm⁻¹ per GPa, were met within 0.4."}, "notes": ["A Grüneisen parameter is −d ln ν/d ln V, and a slope is that times the frequency over the bulk modulus, both at zero pressure and 0 K.", "In our tests, two codes' Grüneisen parameters differed by up to 0.15 for lines above 170 cm⁻¹, and mostly by up to 0.4 for those from 90 to 150, and none under 90 was compared. For a line near 90 cm⁻¹ that pressure softens fast, they were −5.9 and −4.4.", "In our tests on 20 non-magnetic metals in r²SCAN, 1.5 times the k-points along each axis changed the highest line's Grüneisen parameter by 3% or less in 18, and by 10 and 14% in the other two.", "The k-points can move a metal's low modes far: in our tests a denser mesh raised one by half in one metal, and made a large imaginary one real in another.", "The remaining notes are on the crystal's structure and ground state.", "r²SCAN can give a metal moments that are too large, or that the real one lacks, and can choose the wrong order."], "caution": "Some of these results are doubtful; see the notes after them.", "values": {"highest_mode_slope_cm-1_per_GPa": 4.0, "highest_mode_gruneisen_parameter": 1.41, "least_gruneisen_parameter_of_modes_from_50_cm-1": -0.1, "modes": [{"frequency_cm-1": 150, "symmetry": "B3g", "allowed_in": "Raman", "gruneisen_parameter": -0.1, "slope_cm-1_per_GPa": -0.1, "kinetic_energy_and_motion": "V 59%, Si 41%"}, {"frequency_cm-1": 152, "symmetry": "B3u", "allowed_in": "infrared", "gruneisen_parameter": 0.6, "slope_cm-1_per_GPa": 0.5, "kinetic_energy_and_motion": "V 76%, Si 24%"}, {"frequency_cm-1": 163, "symmetry": "B3g", "allowed_in": "Raman", "gruneisen_parameter": 1.5, "slope_cm-1_per_GPa": 1.3, "kinetic_energy_and_motion": "V 86%"}, {"frequency_cm-1": 169, "symmetry": "B1u", "allowed_in": "infrared", "gruneisen_parameter": 1.6, "slope_cm-1_per_GPa": 1.5, "kinetic_energy_and_motion": "V 66%, Si 34%"}, {"frequency_cm-1": 172, "symmetry": "B2u", "allowed_in": "infrared", "gruneisen_parameter": 1.18, "slope_cm-1_per_GPa": 1.1, "kinetic_energy_and_motion": "V 79%, Si 21%"}, {"frequency_cm-1": 173, "symmetry": "B1g", "allowed_in": "Raman", "gruneisen_parameter": 0.91, "slope_cm-1_per_GPa": 0.9, "kinetic_energy_and_motion": "V 72%, Si 28%"}, {"frequency_cm-1": 173, "symmetry": "B3u", "allowed_in": "infrared", "gruneisen_parameter": 1.53, "slope_cm-1_per_GPa": 1.5, "kinetic_energy_and_motion": "V 75%, Si 25%"}, {"frequency_cm-1": 181, "symmetry": "Ag", "allowed_in": "Raman", "gruneisen_parameter": 1.31, "slope_cm-1_per_GPa": 1.3, "kinetic_energy_and_motion": "V 77%, Si 23%"}, {"frequency_cm-1": 185, "symmetry": "B2u", "allowed_in": "infrared", "gruneisen_parameter": 0.83, "slope_cm-1_per_GPa": 0.9, "kinetic_energy_and_motion": "V 82%, Si 18%"}, {"frequency_cm-1": 186, "symmetry": "B2g", "allowed_in": "Raman", "gruneisen_parameter": 0.52, "slope_cm-1_per_GPa": 0.5, "kinetic_energy_and_motion": "V 62%, Si 38%"}, {"frequency_cm-1": 187, "symmetry": "B1u", "allowed_in": "infrared", "gruneisen_parameter": 1.52, "slope_cm-1_per_GPa": 1.6, "kinetic_energy_and_motion": "V 76%, Si 24%"}, {"frequency_cm-1": 189, "symmetry": "B2g", "allowed_in": "Raman", "gruneisen_parameter": 1.62, "slope_cm-1_per_GPa": 1.7, "kinetic_energy_and_motion": "V 67%, Si 33%"}, {"frequency_cm-1": 189, "symmetry": "B1g", "allowed_in": "Raman", "gruneisen_parameter": 1.77, "slope_cm-1_per_GPa": 1.9, "kinetic_energy_and_motion": "V 99%"}, {"frequency_cm-1": 191, "symmetry": "Ag", "allowed_in": "Raman", "gruneisen_parameter": 1.95, "slope_cm-1_per_GPa": 2.1, "kinetic_energy_and_motion": "V 99%"}, {"frequency_cm-1": 194, "symmetry": "Au", "allowed_in": "neither Raman nor infrared", "gruneisen_parameter": 0.92, "slope_cm-1_per_GPa": 1.0, "kinetic_energy_and_motion": "V 71%, Si 29%"}, {"frequency_cm-1": 201, "symmetry": "B3g", "allowed_in": "Raman", "gruneisen_parameter": 1.4, "slope_cm-1_per_GPa": 1.6, "kinetic_energy_and_motion": "V 70%, Si 30%"}, {"frequency_cm-1": 204, "symmetry": "B3u", "allowed_in": "infrared", "gruneisen_parameter": 0.91, "slope_cm-1_per_GPa": 1.0, "kinetic_energy_and_motion": "V 81%, Si 19%"}, {"frequency_cm-1": 217, "symmetry": "B1g", "allowed_in": "Raman", "gruneisen_parameter": 1.49, "slope_cm-1_per_GPa": 1.8, "kinetic_energy_and_motion": "V 87%"}, {"frequency_cm-1": 218, "symmetry": "Au", "allowed_in": "neither Raman nor infrared", "gruneisen_parameter": 1.0, "slope_cm-1_per_GPa": 1.2, "kinetic_energy_and_motion": "V 78%, Si 22%"}, {"frequency_cm-1": 223, "symmetry": "Ag", "allowed_in": "Raman", "gruneisen_parameter": 1.4, "slope_cm-1_per_GPa": 1.8, "kinetic_energy_and_motion": "V 87%"}, {"frequency_cm-1": 228, "symmetry": "B3g", "allowed_in": "Raman", "gruneisen_parameter": 1.61, "slope_cm-1_per_GPa": 2.0, "kinetic_energy_and_motion": "V 69%, Si 31%"}, {"frequency_cm-1": 239, "symmetry": "B3u", "allowed_in": "infrared", "gruneisen_parameter": 1.49, "slope_cm-1_per_GPa": 2.0, "kinetic_energy_and_motion": "V 78%, Si 22%"}, {"frequency_cm-1": 239, "symmetry": "B2g", "allowed_in": "Raman", "gruneisen_parameter": 1.58, "slope_cm-1_per_GPa": 2.1, "kinetic_energy_and_motion": "V 74%, Si 26%"}, {"frequency_cm-1": 248, "symmetry": "B1u", "allowed_in": "infrared", "gruneisen_parameter": 1.35, "slope_cm-1_per_GPa": 1.9, "kinetic_energy_and_motion": "V 54%, Si 46%"}, {"frequency_cm-1": 251, "symmetry": "B2u", "allowed_in": "infrared", "gruneisen_parameter": 1.59, "slope_cm-1_per_GPa": 2.2, "kinetic_energy_and_motion": "V 76%, Si 24%"}, {"frequency_cm-1": 262, "symmetry": "Au", "allowed_in": "neither Raman nor infrared", "gruneisen_parameter": 1.4, "slope_cm-1_per_GPa": 2.1, "kinetic_energy_and_motion": "V 54%, Si 46%"}, {"frequency_cm-1": 262, "symmetry": "B1g", "allowed_in": "Raman", "gruneisen_parameter": 1.14, "slope_cm-1_per_GPa": 1.7, "kinetic_energy_and_motion": "V 78%, Si 22%"}, {"frequency_cm-1": 273, "symmetry": "B2g", "allowed_in": "Raman", "gruneisen_parameter": 1.71, "slope_cm-1_per_GPa": 2.6, "kinetic_energy_and_motion": "Si 96%; stretches V–Si"}, {"frequency_cm-1": 276, "symmetry": "B3g", "allowed_in": "Raman", "gruneisen_parameter": 1.51, "slope_cm-1_per_GPa": 2.3, "kinetic_energy_and_motion": "Si 65%, V 35%; stretches V–Si"}, {"frequency_cm-1": 281, "symmetry": "Ag", "allowed_in": "Raman", "gruneisen_parameter": 1.45, "slope_cm-1_per_GPa": 2.3, "kinetic_energy_and_motion": "V 90%"}, {"frequency_cm-1": 285, "symmetry": "B1u", "allowed_in": "infrared", "gruneisen_parameter": 1.48, "slope_cm-1_per_GPa": 2.4, "kinetic_energy_and_motion": "Si 63%, V 37%; stretches V–Si"}, {"frequency_cm-1": 286, "symmetry": "B2u", "allowed_in": "infrared", "gruneisen_parameter": 0.85, "slope_cm-1_per_GPa": 1.4, "kinetic_energy_and_motion": "Si 58%, V 42%"}, {"frequency_cm-1": 292, "symmetry": "Au", "allowed_in": "neither Raman nor infrared", "gruneisen_parameter": 1.79, "slope_cm-1_per_GPa": 2.9, "kinetic_energy_and_motion": "Si 66%, V 34%; stretches V–Si"}, {"frequency_cm-1": 297, "symmetry": "B1g", "allowed_in": "Raman", "gruneisen_parameter": 1.39, "slope_cm-1_per_GPa": 2.3, "kinetic_energy_and_motion": "V 85%, Si 15%"}, {"frequency_cm-1": 302, "symmetry": "B2g", "allowed_in": "Raman", "gruneisen_parameter": 2.03, "slope_cm-1_per_GPa": 3.4, "kinetic_energy_and_motion": "Si 74%, V 26%; stretches V–Si"}, {"frequency_cm-1": 304, "symmetry": "B1u", "allowed_in": "infrared", "gruneisen_parameter": 1.52, "slope_cm-1_per_GPa": 2.6, "kinetic_energy_and_motion": "Si 65%, V 35%; stretches V–Si"}, {"frequency_cm-1": 315, "symmetry": "B1g", "allowed_in": "Raman", "gruneisen_parameter": 1.73, "slope_cm-1_per_GPa": 3.0, "kinetic_energy_and_motion": "V 63%, Si 37%"}, {"frequency_cm-1": 317, "symmetry": "Ag", "allowed_in": "Raman", "gruneisen_parameter": 1.27, "slope_cm-1_per_GPa": 2.3, "kinetic_energy_and_motion": "V 57%, Si 43%"}, {"frequency_cm-1": 323, "symmetry": "B1u", "allowed_in": "infrared", "gruneisen_parameter": 1.41, "slope_cm-1_per_GPa": 2.5, "kinetic_energy_and_motion": "V 62%, Si 38%"}, {"frequency_cm-1": 323, "symmetry": "B2u", "allowed_in": "infrared", "gruneisen_parameter": 1.85, "slope_cm-1_per_GPa": 3.3, "kinetic_energy_and_motion": "Si 75%, V 25%; stretches V–Si"}, {"frequency_cm-1": 325, "symmetry": "B3u", "allowed_in": "infrared", "gruneisen_parameter": 1.4, "slope_cm-1_per_GPa": 2.5, "kinetic_energy_and_motion": "Si 60%, V 40%"}, {"frequency_cm-1": 350, "symmetry": "Ag", "allowed_in": "Raman", "gruneisen_parameter": 1.6, "slope_cm-1_per_GPa": 3.1, "kinetic_energy_and_motion": "V 53%, Si 47%; stretches V–Si"}, {"frequency_cm-1": 350, "symmetry": "B2u", "allowed_in": "infrared", "gruneisen_parameter": 1.72, "slope_cm-1_per_GPa": 3.4, "kinetic_energy_and_motion": "Si 58%, V 42%; stretches V–Si"}, {"frequency_cm-1": 351, "symmetry": "B3u", "allowed_in": "infrared", "gruneisen_parameter": 1.66, "slope_cm-1_per_GPa": 3.3, "kinetic_energy_and_motion": "Si 65%, V 35%; stretches V–Si"}, {"frequency_cm-1": 358, "symmetry": "B2u", "allowed_in": "infrared", "gruneisen_parameter": 1.62, "slope_cm-1_per_GPa": 3.2, "kinetic_energy_and_motion": "V 53%, Si 47%; stretches V–Si"}, {"frequency_cm-1": 362, "symmetry": "B3u", "allowed_in": "infrared", "gruneisen_parameter": 1.7, "slope_cm-1_per_GPa": 3.4, "kinetic_energy_and_motion": "V 79%, Si 21%"}, {"frequency_cm-1": 369, "symmetry": "Au", "allowed_in": "neither Raman nor infrared", "gruneisen_parameter": 1.37, "slope_cm-1_per_GPa": 2.8, "kinetic_energy_and_motion": "V 63%, Si 37%"}, {"frequency_cm-1": 370, "symmetry": "B2g", "allowed_in": "Raman", "gruneisen_parameter": 1.59, "slope_cm-1_per_GPa": 3.3, "kinetic_energy_and_motion": "V 67%, Si 33%; stretches V–Si"}, {"frequency_cm-1": 375, "symmetry": "B3g", "allowed_in": "Raman", "gruneisen_parameter": 1.59, "slope_cm-1_per_GPa": 3.3, "kinetic_energy_and_motion": "V 67%, Si 33%; stretches V–Si"}, {"frequency_cm-1": 376, "symmetry": "B1g", "allowed_in": "Raman", "gruneisen_parameter": 1.71, "slope_cm-1_per_GPa": 3.6, "kinetic_energy_and_motion": "V 61%, Si 39%; stretches V–Si"}, {"frequency_cm-1": 392, "symmetry": "B3g", "allowed_in": "Raman", "gruneisen_parameter": 1.27, "slope_cm-1_per_GPa": 2.8, "kinetic_energy_and_motion": "Si 88%; stretches V–Si"}, {"frequency_cm-1": 393, "symmetry": "B1g", "allowed_in": "Raman", "gruneisen_parameter": 1.48, "slope_cm-1_per_GPa": 3.2, "kinetic_energy_and_motion": "Si 81%, V 19%; stretches V–Si"}, {"frequency_cm-1": 408, "symmetry": "Ag", "allowed_in": "Raman", "gruneisen_parameter": 1.46, "slope_cm-1_per_GPa": 3.3, "kinetic_energy_and_motion": "Si 88%; stretches V–Si"}, {"frequency_cm-1": 433, "symmetry": "B3u", "allowed_in": "infrared", "gruneisen_parameter": 1.46, "slope_cm-1_per_GPa": 3.5, "kinetic_energy_and_motion": "Si 83%, V 17%; stretches V–Si"}, {"frequency_cm-1": 441, "symmetry": "B2u", "allowed_in": "infrared", "gruneisen_parameter": 1.39, "slope_cm-1_per_GPa": 3.4, "kinetic_energy_and_motion": "Si 97%; stretches V–Si"}, {"frequency_cm-1": 451, "symmetry": "B3u", "allowed_in": "infrared", "gruneisen_parameter": 1.5, "slope_cm-1_per_GPa": 3.8, "kinetic_energy_and_motion": "Si 79%, V 21%; stretches V–Si"}, {"frequency_cm-1": 454, "symmetry": "Ag", "allowed_in": "Raman", "gruneisen_parameter": 1.33, "slope_cm-1_per_GPa": 3.4, "kinetic_energy_and_motion": "Si 96%; stretches V–Si"}, {"frequency_cm-1": 454, "symmetry": "B1g", "allowed_in": "Raman", "gruneisen_parameter": 1.38, "slope_cm-1_per_GPa": 3.5, "kinetic_energy_and_motion": "Si 94%; stretches V–Si"}, {"frequency_cm-1": 499, "symmetry": "B1g", "allowed_in": "Raman", "gruneisen_parameter": 2.0, "slope_cm-1_per_GPa": 5.6, "kinetic_energy_and_motion": "Si 94%; stretches Si–Si and V–Si"}, {"frequency_cm-1": 500, "symmetry": "B3u", "allowed_in": "infrared", "gruneisen_parameter": 1.51, "slope_cm-1_per_GPa": 4.2, "kinetic_energy_and_motion": "Si 70%, V 30%; stretches V–Si"}, {"frequency_cm-1": 505, "symmetry": "B2u", "allowed_in": "infrared", "gruneisen_parameter": 1.46, "slope_cm-1_per_GPa": 4.1, "kinetic_energy_and_motion": "Si 70%, V 30%; stretches V–Si"}, {"frequency_cm-1": 511, "symmetry": "B1g", "allowed_in": "Raman", "gruneisen_parameter": 1.49, "slope_cm-1_per_GPa": 4.3, "kinetic_energy_and_motion": "Si 77%, V 23%; stretches V–Si"}, {"frequency_cm-1": 515, "symmetry": "Ag", "allowed_in": "Raman", "gruneisen_parameter": 1.41, "slope_cm-1_per_GPa": 4.0, "kinetic_energy_and_motion": "Si 78%, V 22%; stretches V–Si"}], "bulk_modulus_GPa": 179, "percent_change_of_axes_for_1_percent_of_volume": {"a": 0.32, "b": 0.31, "c": 0.37}}, "structure": {"cell": {"a": 7.46, "b": 15.864, "c": 4.806}, "sites": [["V", "8g", 0, 0.3107, 0.25], ["V", "8j", 0.116, 0.1429, 0], ["V", "8j", 0.2466, 0.4349, 0], ["Si", "4a", 0, 0, 0.25], ["Si", "8j", 0.0898, 0.5635, 0], ["Si", "8j", 0.2013, 0.7862, 0]], "relaxed_in": "r²SCAN", "starting_structure": "a measured one from the Crystallography Open Database"}, "ground_state": {"method": "r²SCAN", "program": "dft", "energy_above_hull_meV_per_atom": 6, "magnetic_order": "ferrimagnetic"}, "notes_on_the_results": {"notes": ["If it's really a metal, free electrons largely hide the infrared lines.", "A separate calculation of its harmonic spectrum, by frozen waves, found no imaginary mode at its own wavevectors."]}, "run_times": {"this_property": ["r²SCAN relaxation in a fixed cell, 6 runs (22 atoms, 320 k-points, spin-polarised): from 50 s (2 steps) to 93 s (4 steps) on 16 vCPUs (AMD EPYC), summing to 7.7 min.", "r²SCAN finite-difference Γ-point phonons with their ground state, 3 runs (22 atoms, 320 k-points, spin-polarised): 51 to 60 min each on 16 vCPUs (AMD EPYC), summing to 2.8 h.", "Together these used 47 vCPU-hours."]}}